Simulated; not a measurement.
{"formula": "KZnSb", "space_group": "P-6m2", "property": "Raman spectrum", "method": {"name": "harmonic modes at Γ, from force constants by displacements in r²SCAN+rVV10, and Born charges and Raman tensors by perturbation theory in r²SCAN, with Placzek's formula for a powder's areas at 532 nm and 300 K, off resonance", "program": "The DFT code, with our own scripts for the modes, their symmetries and their areas", "known_error": "In our tests on 40 insulators, half of 110 measured Raman lines were met within 1.4%, and nine in ten within 7%; the line of largest area was the one that is measured strongest in 8 of 10 crystals (whose spectra we took from memory), and no efficiency was set against a measured one."}, "notes": ["Strongest means of largest area. Widths aren't calculated, and a narrow line may stand taller.", "Only a few kinds of bond are examined in naming a mode's motion, so it may also stretch others.", "Stability away from Γ wasn't calculated.", "The values leave out spin–orbit coupling.", "The remaining notes are on the crystal's structure and ground state.", "A real form can lie above another if it is made at high pressure or temperature. DFT can also misrank two forms, as r²SCAN puts rutile above anatase, and hcp Co above bcc.", "Without spin–orbit coupling, a narrow gap in r²SCAN+rVV10 of a compound of Sb, Te, Hg or Tl can be too wide as well as too narrow.", "With spin–orbit coupling a gap in r²SCAN+rVV10 is usually too narrow, so it needn't be nearer the real one than the gap without."], "caution": "Some of these results are doubtful; see the notes after them.", "values": {"lines_allowed_by_symmetry": 2, "strongest_line_cm-1": 215, "strongest_line_percent_of_area": 88, "strongest_line_efficiency_1e-9_per_cm_per_sr": 4200, "total_efficiency_1e-9_per_cm_per_sr": 4800, "lines": [{"frequency_cm-1": 92, "symmetry": "E′", "area_percent_of_strongest": 13, "kinetic_energy_and_motion": "K 83%"}, {"frequency_cm-1": 215, "symmetry": "E′", "area_percent_of_strongest": 100, "kinetic_energy_and_motion": "Zn 65%, Sb 35%; stretches Zn–Sb"}], "optical_modes_by_where_symmetry_allows_them": {"infrared": "2A2″", "Raman and infrared": "2E′"}, "mean_electronic_permittivity": 9.21}, "structure": {"cell": {"a": 4.493, "c": 5.282}, "sites": [["K", "1a", 0, 0, 0], ["Zn", "1d", "1/3", "2/3", 0.5], ["Sb", "1f", "2/3", "1/3", 0.5]], "relaxed_in": "r²SCAN+rVV10", "starting_structure": "a calculated one from the Materials Project"}, "ground_state": {"method": "r²SCAN+rVV10", "program": "dft", "energy_above_hull_meV_per_atom": 13, "magnetic_order": "none"}, "notes_on_the_results": {"notes": ["With a least direct gap of only 1.05 eV in r²SCAN+rVV10, the Raman strengths are rough, and in our test a gap of 1.2 eV gave ZnO the wrong strongest line. They grow fast as a gap narrows, so any error in the gap shows in them, and a laser of 2.33 eV that is near the real gap, or above it, gives other strengths, by resonance.", "Polar modes are given at their transverse frequencies, with only the Raman area that is scattered within about 15 cm⁻¹ of those. Their longitudinal and oblique waves scatter at other frequencies, up to 231 cm⁻¹, and are left out of the lines, the total and the shares.", "The remaining notes are on the crystal's structure and ground state.", "The crystal lies 13 meV per atom above another structure of this formula, a measured one (COD 7221375) in space group P6_3/mmc."]}, "run_times": {"this_property": ["r²SCAN+rVV10 finite-difference Γ-point phonons with their ground state (3 atoms, 294 k-points): 59 s on 4 vCPUs (Intel Xeon).", "r²SCAN DFPT permittivity and Born charges with their ground state (3 atoms, 294 k-points, 968-point k-mesh for the density and further k-points of its own for the field's response): 1.8 min on 4 vCPUs (Intel Xeon).", "r²SCAN DFPT Raman tensors and χ⁽²⁾ with their ground state (3 atoms, 5×5×5 k-mesh, 1,210-point k-mesh for the density and further k-points of its own for the field's response): 3.0 min on 16 vCPUs (Intel Xeon).", "Together these used 59 vCPU-minutes."]}}